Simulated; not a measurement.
{"formula": "Y2Zn2Te", "space_group": "R-3m", "property": "optical response and colour of a metal", "method": {"name": "r²SCAN", "program": "dft", "known_error": "In our tests on 21 metals, its reflectance near 633 nm missed the measured one by 4 percentage points in the median, but by 19 to 28 in copper, TiN and AuAl₂, and in an earlier test by 38 in VN."}, "notes": ["The spectrum is that of independent particles, without local fields or spin–orbit coupling. The free electrons' damping isn't calculated, but taken as 0.1 eV. The transitions between bands are smeared by 0.1 eV, and their lifetimes, which would smooth peaks and dips, are left out.", "A reflectance is a flat surface's at normal incidence, and the colour is that of its mirror reflection in daylight. They and ε are means over polarisations. The film is free-standing and has that mean ε, and the sunlight is AM1.5G. The sphere is far smaller than the wavelength, and a value for a range is a mean over photon energy. The dip is the lowest clear local minimum from 390 to 750 nm, and its place is only rough.", "The lowest plasmon is taken as the first energy at which ε₁ rises through zero with an ε₂ under 2, or under 5 if that zero is sharp. The strongest peak of energy loss can lie far higher. Over 8 eV ε₁ often grazes zero, so the plasmon can be many eV wide, and another zero could have counted. Its energy hasn't been tested against measurement."], "values": {"unscreened_plasma_energy_of_free_electrons_eV": 3.26, "least_unscreened_plasma_energy_over_polarisations_eV": 2.63, "polarisation_of_plasmon_and_onset": "across c", "lowest_plasmon_eV": 14.11, "interband_onset_eV": null, "reflectance_percent": {"450 nm": 32, "550 nm": 28, "633 nm": 35, "650 nm": 38}, "permittivity_at_633_nm": {"ε1": 0.35, "ε2": 6.4}, "dip_in_reflectance": {"wavelength_nm": 550, "reflectance_percent": 28}, "interband_ε2": {"0.5 eV": 45, "0.75 eV": 35, "1 eV": 24, "1.25 eV": 20, "1.5 eV": 15, "2 eV": 6.3, "3 eV": 9.5, "5 eV": 6.3}, "colour_CIELAB": {"L*": 62, "a*": 7, "b*": -3, "C*": 7}, "sunlight_absorbed_by_an_opaque_piece_percent": 51, "daylight_through_a_10_nm_film_percent": 53, "width_of_hyperbolic_range_eV": 0.0, "absorption_of_a_small_sphere_in_water_um2_per_um3": {"400 to 700 nm": 20, "700 to 1350 nm": 9.5}, "mean_interband_ε2_from_800_to_2500_nm": 27}, "structure": {"cell": {"a": 4.242, "c": 23.32}, "sites": [["Y", "6c", 0, 0, 0.4177], ["Zn", "6c", 0, 0, 0.1698], ["Te", "3a", 0, 0, 0]], "relaxed_in": "r²SCAN", "starting_structure": "a calculated one from the Alexandria database"}, "ground_state": {"method": "r²SCAN", "program": "dft", "energy_above_hull_meV_per_atom": 5, "magnetic_order": "none"}, "notes_on_the_results": {"notes": ["The free electrons' plasma energy is 3.26 eV (3.5 across c and 2.6 along c). The plasmon is given for light polarised across c, where the crystal conducts best. That polarisation's ε₁ first rises through zero at 2.01 eV, but with an ε₂ of 5.4 that is too damped to count as a plasmon. The lowest zero that is sharp, or has little loss, is the plasmon at 14.11 eV.", "Up to 8 eV, the mean ε₂ of the transitions between bands has local peaks of 10 at 3.2 eV and 8.5 at 5.7 eV. For light polarised across c, the ε₂ of the transitions between bands is already over 1 at 0.3 eV, the lowest energy that is looked at, so no onset is given. A clear window, in which it stays under 1 just above the plasmon, is looked for only where the plasmon lies under 5 eV.", "At 633 nm, by axis, ε is −0.70 + 5.3i across c and 2.5 + 8.7i along c.", "Between 0.5 and 5 eV, a small sphere of it in water absorbs with its most prominent peak at 1.85 eV, where its cross-section for each volume is 30 μm² per μm³ and ε is −2.9 + 5.4i for the polarisation that absorbs most. By 5 eV that cross-section has risen further, to 57. The sphere's plasmon needs ε₁ near −3.5 and a small ε₂.", "From 5.72 eV to 6.54 eV, ε₁ is negative for one polarisation and positive for another, and that is the widest of several such stretches. But to count as hyperbolic it has to be larger in size than ε₂ in both, and no such range is 0.05 eV wide. Within that stretch it comes nearest at 6.30 eV, where ε is −1.6 + 6.2i across c and 1.5 + 5.6i along c."]}, "run_times": {"this_property": ["r²SCAN single point with independent-particle optics (5 atoms, 500 k-points, 77 bands, k·p interpolation between the k-points): 44 s on 4 vCPUs (AMD EPYC)."]}}